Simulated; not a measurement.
{"material": "amorphous Ti₁O₁.₂₂N₀.₅₂ on GaN", "family": "amorphous insulators on GaN and silicon carbide", "design": {"channel": "GaN", "host": "Ti", "guest": null, "share": 0.1, "nitrogen": 0.3}, "what": "one cell of amorphous Ti₁O₁.₂₂N₀.₅₂", "formula": "Ti39N20O48", "method": "Quenched from the melt with the learned potential PET-MAD, which also gave the vibrations, and relaxed with its cell in r²SCAN (our DFT code). The gap with vibrations is from one snapshot, so its difference from the gap at rest is noisy. A gap is at Γ. It passes over one filled level for every 20 anions, and up to as many empty ones that are spread over fewer than ten atoms. Our DFT code is version 0.2.0, and VASP is version 6.6.1, in our patched build r10. PET-MAD gives forces in two ways, as the gradient of its energy and by a quicker direct prediction, which needn't agree with it. This cell was quenched with the gradient, and the glasses in the method's own check against measurements with the direct forces. The optical permittivity is from r²SCAN in VASP.", "check_against_measurements": {"summary": "Barriers for holes were compared with 18 photoemission values from three groups, mostly of simple oxides on GaN. A change of insulator within one group's values was 0.63 eV off, against 1.03 eV for predicting no change, but among the metal oxides alone it was hardly better than predicting no change. Barriers for electrons failed the same check (1.6 eV off, no better than no change), and oxynitrides, the interface's own dipole and the other properties are unchecked.", "properties": {"barrier for holes": {"bar": "missed, with an error in a change of 0.63 eV, where 0.5 was allowed and predicting no change gives 1.03", "least_change_taken_as_resolved": "0.65 eV"}}, "failed": {"barrier for electrons": "an error in a change of 1.63 eV, against a bar of 0.50 and 1.60 for predicting no change"}}, "known_limit": "Against 12 measured cases on GaN and SiC, ten of this method's conduction edges were within about 0.8 eV, as often high as low. MgO's was about 3 eV too low, and that of an oxide of Al and Ti 1.5 eV too high. So a change in the barrier for electrons between insulators was no better than predicting none.", "caveats": ["By our own rule, a cell is partly crystallised if its cations' strongest Bragg peak is over half a perfect crystal's. Glassy ones have 0.15 to 0.4 of it, and some lie between.", "The hybrid's gaps of these glasses can miss those of real films by about 2 eV either way. Silica's is 9.9 eV against a measured 8.9 (Afanas'ev and Stesmans, 2000), and MgO's barriers on GaN are 2.3 eV for holes and 0.1 for electrons, against a measured 1.2 and 2.8 (Supardan and colleagues, 2019)."], "quench_ps": 14.4, "partly_crystallised": false, "density_g_cm3": 3.605, "optical_permittivity_zz": 6.054, "gap_ev": {"r2scan": 2.403, "hse06": 3.323, "dielectric_dependent_pbe0": 3.386, "dielectric_dependent_pbe0_with_vibrations": 2.992}, "cations": {"Ti": {"anions_around": 5.282, "median_bond_angstrom": 1.94}}, "largest_force_left_ev_angstrom": 0.063, "structure_from_learned_potential": {"lattice_angstrom": [[10.994, 0.0, 0.0], [0.0, 10.994, 0.0], [0.0, 0.0, 10.994]], "sites_fractional": [["Ti", 0.6201, 0.0095, 0.1976], ["O", 0.2225, 0.101, 0.3613], ["O", 0.1614, 0.575, 0.0573], ["Ti", 0.0556, 0.6888, 0.9782], ["Ti", 0.6528, 0.1409, 0.8658], ["O", 0.865, 0.6838, 0.9297], ["N", 0.9976, 0.8113, 0.6072], ["Ti", 0.8547, 0.2784, 0.4709], ["O", 0.8851, 0.7934, 0.3395], ["O", 0.7398, 0.3467, 0.1836], ["O", 0.8413, 0.8958, 0.7528], ["O", 0.3813, 0.7504, 0.2738], ["O", 0.2643, 0.361, 0.9414], ["N", 0.2, 0.6683, 0.5688], ["Ti", 0.9276, 0.7367, 0.7393], ["Ti", 0.7357, 0.4889, 0.2718], ["Ti", 0.2873, 0.6735, 0.4122], ["O", 0.8647, 0.3493, 0.6221], ["Ti", 0.9581, 0.4295, 0.7669], ["Ti", 0.4068, 0.4367, 0.3708], ["O", 0.8007, 0.4583, 0.825], ["Ti", 0.7895, 0.5137, 0.5732], ["Ti", 0.8957, 0.9506, 0.1556], ["Ti", 0.466, 0.8944, 0.4725], ["O", 0.6012, 0.2344, 0.6655], ["O", 0.3807, 0.4017, 0.715], ["O", 0.5529, 0.5208, 0.8539], ["Ti", 0.9631, 0.1278, 0.8875], ["N", 0.5298, 0.8075, 0.6135], ["O", 0.6312, 0.7798, 0.8728], ["N", 0.2938, 0.8561, 0.4527], ["N", 0.6275, 0.0658, 0.016], ["Ti", 0.3936, 0.2612, 0.9632], ["Ti", 0.9178, 0.9602, 0.6063], ["O", 0.0273, 0.5201, 0.8973], ["Ti", 0.1755, 0.8419, 0.5841], ["O", 0.1495, 0.7535, 0.2854], ["N", 0.5148, 0.1362, 0.2605], ["N", 0.684, 0.5743, 0.0391], ["Ti", 0.0932, 0.1444, 0.4676], ["Ti", 0.5616, 0.9153, 0.9508], ["O", 0.3496, 0.1428, 0.7828], ["Ti", 0.1903, 0.0724, 0.7558], ["Ti", 0.5549, 0.6341, 0.566], ["Ti", 0.2631, 0.3402, 0.6156], ["Ti", 0.4309, 0.0079, 0.7145], ["O", 0.0145, 0.0604, 0.7372], ["Ti", 0.2655, 0.9537, 0.0152], ["N", 0.4691, 0.0473, 0.549], ["N", 0.4814, 0.3532, 0.0757], ["Ti", 0.542, 0.3861, 0.7326], ["Ti", 0.3412, 0.1453, 0.234], ["Ti", 0.8007, 0.692, 0.0966], ["O", 0.0402, 0.5599, 0.3934], ["Ti", 0.73, 0.8047, 0.406], ["O", 0.7027, 0.2156, 0.44], ["N", 0.2642, 0.9375, 0.6994], ["O", 0.0244, 0.287, 0.892], ["O", 0.764, 0.9056, 0.5396], ["O", 0.8842, 0.5752, 0.2018], ["N", 0.4326, 0.5942, 0.4618], ["N", 0.8102, 0.4442, 0.4175], ["N", 0.6239, 0.4856, 0.6221], ["N", 0.3024, 0.3064, 0.2774], ["N", 0.5955, 0.9959, 0.785], ["O", 0.2063, 0.7984, 0.0362], ["N", 0.5604, 0.4362, 0.299], ["O", 0.2218, 0.427, 0.4812], ["O", 0.7788, 0.0401, 0.2379], ["Ti", 0.1756, 0.9316, 0.3196], ["N", 0.4354, 0.6422, 0.0827], ["O", 0.679, 0.6706, 0.2522], ["Ti", 0.2812, 0.6617, 0.1507], ["O", 0.705, 0.6573, 0.4834], ["O", 0.1572, 0.0435, 0.9234], ["O", 0.3383, 0.1376, 0.0585], ["O", 0.425, 0.3094, 0.4979], ["O", 0.087, 0.9684, 0.4853], ["O", 0.0702, 0.7564, 0.8335], ["O", 0.9738, 0.7649, 0.1153], ["O", 0.2791, 0.9716, 0.1895], ["O", 0.5446, 0.2718, 0.8735], ["O", 0.751, 0.6819, 0.7102], ["O", 0.5159, 0.8841, 0.1151], ["O", 0.124, 0.4119, 0.6832], ["Ti", 0.0949, 0.5422, 0.5564], ["Ti", 0.7178, 0.5946, 0.8682], ["O", 0.8133, 0.1704, 0.8433], ["N", 0.9486, 0.5687, 0.6568], ["O", 0.9297, 0.0383, 0.0232], ["N", 0.5884, 0.8796, 0.341], ["Ti", 0.5265, 0.5145, 0.0227], ["O", 0.033, 0.9753, 0.2474], ["Ti", 0.9922, 0.681, 0.2859], ["Ti", 0.5527, 0.1978, 0.5143], ["Ti", 0.5287, 0.7425, 0.2038], ["Ti", 0.1163, 0.4062, 0.9946], ["N", 0.271, 0.5402, 0.282], ["O", 0.0318, 0.2849, 0.3956], ["O", 0.0862, 0.3665, 0.1496], ["O", 0.9268, 0.1205, 0.5176], ["Ti", 0.6726, 0.8459, 0.7159], ["O", 0.7535, 0.8507, 0.1069], ["O", 0.185, 0.1863, 0.6056], ["Ti", 0.582, 0.2969, 0.2028], ["Ti", 0.1621, 0.3959, 0.2976], ["O", 0.3968, 0.9296, 0.9114]]}, "structure_after_r2scan": {"lattice_angstrom": [[10.898, 0.03, -0.074], [0.03, 10.876, -0.027], [-0.074, -0.027, 11.328]], "sites_fractional": [["Ti", 0.6227, 0.0017, 0.1971], ["O", 0.2273, 0.1004, 0.3564], ["O", 0.1481, 0.5757, 0.0665], ["Ti", 0.0522, 0.6941, 0.9822], ["Ti", 0.6493, 0.1365, 0.8735], ["O", 0.8647, 0.6817, 0.9381], ["N", 0.9992, 0.8338, 0.6177], ["Ti", 0.86, 0.2795, 0.4736], ["O", 0.8849, 0.7886, 0.3475], ["O", 0.7455, 0.3443, 0.1951], ["O", 0.8342, 0.9022, 0.7586], ["O", 0.3774, 0.748, 0.2685], ["O", 0.2712, 0.3735, 0.9478], ["N", 0.1949, 0.6717, 0.5567], ["Ti", 0.9323, 0.7445, 0.7401], ["Ti", 0.7363, 0.4859, 0.2831], ["Ti", 0.2885, 0.6713, 0.4076], ["O", 0.8694, 0.3511, 0.6219], ["Ti", 0.9702, 0.4375, 0.7633], ["Ti", 0.4041, 0.4296, 0.3691], ["O", 0.8078, 0.4633, 0.8174], ["Ti", 0.791, 0.5126, 0.5817], ["Ti", 0.896, 0.9493, 0.1508], ["Ti", 0.4708, 0.8979, 0.4705], ["O", 0.6002, 0.2369, 0.665], ["O", 0.379, 0.4056, 0.7093], ["O", 0.5548, 0.52, 0.8515], ["Ti", 0.9639, 0.1302, 0.8916], ["N", 0.53, 0.809, 0.61], ["O", 0.625, 0.7777, 0.8718], ["N", 0.3023, 0.8537, 0.4464], ["N", 0.6233, 0.0614, 0.0166], ["Ti", 0.3972, 0.2646, 0.9707], ["Ti", 0.9074, 0.9735, 0.6219], ["O", 0.0386, 0.5245, 0.8901], ["Ti", 0.1799, 0.8473, 0.5734], ["O", 0.1477, 0.7531, 0.2859], ["N", 0.5163, 0.1317, 0.2531], ["N", 0.6838, 0.5725, 0.0334], ["Ti", 0.0978, 0.1383, 0.4624], ["Ti", 0.5525, 0.9109, 0.953], ["O", 0.3439, 0.1447, 0.7749], ["Ti", 0.1889, 0.0721, 0.7553], ["Ti", 0.5533, 0.6349, 0.5619], ["Ti", 0.2662, 0.3373, 0.6082], ["Ti", 0.4308, 0.0149, 0.7028], ["O", 0.01, 0.0738, 0.7407], ["Ti", 0.2585, 0.9563, 0.018], ["N", 0.4718, 0.0522, 0.5458], ["N", 0.4935, 0.3537, 0.0753], ["Ti", 0.5404, 0.3881, 0.733], ["Ti", 0.3421, 0.1435, 0.2299], ["Ti", 0.7984, 0.6858, 0.1012], ["O", 0.0415, 0.5545, 0.3886], ["Ti", 0.7333, 0.8095, 0.4181], ["O", 0.7084, 0.2117, 0.4455], ["N", 0.2649, 0.9375, 0.6938], ["O", 0.0283, 0.2895, 0.8959], ["O", 0.7582, 0.9113, 0.5465], ["O", 0.8813, 0.5715, 0.2061], ["N", 0.4334, 0.5917, 0.4573], ["N", 0.8103, 0.4457, 0.4274], ["N", 0.6226, 0.4878, 0.6249], ["N", 0.303, 0.3058, 0.2767], ["N", 0.5863, 0.9953, 0.7889], ["O", 0.1987, 0.7975, 0.0392], ["N", 0.5616, 0.424, 0.3079], ["O", 0.2231, 0.4265, 0.4785], ["O", 0.78, 0.0429, 0.2317], ["Ti", 0.1777, 0.9305, 0.3136], ["N", 0.4318, 0.6372, 0.0853], ["O", 0.6722, 0.6563, 0.2498], ["Ti", 0.2782, 0.66, 0.1521], ["O", 0.7058, 0.6581, 0.4872], ["O", 0.1542, 0.0432, 0.9177], ["O", 0.3318, 0.1424, 0.0588], ["O", 0.4235, 0.3094, 0.4981], ["O", 0.0961, 0.961, 0.4657], ["O", 0.0651, 0.7641, 0.8396], ["O", 0.9697, 0.7636, 0.1207], ["O", 0.2816, 0.9721, 0.1862], ["O", 0.5379, 0.2679, 0.8694], ["O", 0.7542, 0.6849, 0.7149], ["O", 0.5189, 0.8772, 0.1143], ["O", 0.1251, 0.41, 0.6753], ["Ti", 0.0941, 0.5405, 0.5484], ["Ti", 0.7222, 0.5967, 0.8663], ["O", 0.8103, 0.1712, 0.8506], ["N", 0.9544, 0.5762, 0.6549], ["O", 0.93, 0.0318, 0.0195], ["N", 0.5907, 0.8763, 0.3423], ["Ti", 0.5275, 0.5148, 0.0139], ["O", 0.0342, 0.9748, 0.2403], ["Ti", 0.9912, 0.6797, 0.2861], ["Ti", 0.5575, 0.2032, 0.5168], ["Ti", 0.5265, 0.7359, 0.203], ["Ti", 0.1176, 0.4074, 0.9958], ["N", 0.2683, 0.5378, 0.2809], ["O", 0.032, 0.2807, 0.3934], ["O", 0.0886, 0.3614, 0.1466], ["O", 0.9336, 0.1184, 0.5217], ["Ti", 0.6673, 0.8467, 0.7228], ["O", 0.7503, 0.8463, 0.1153], ["O", 0.1863, 0.1815, 0.598], ["Ti", 0.5872, 0.2929, 0.2052], ["Ti", 0.1571, 0.394, 0.2928], ["O", 0.3872, 0.9271, 0.922]]}, "run_times": ["r²SCAN and HSE06 on the channel's crystal in our DFT code (4 atoms): 11 s on 16 vCPUs (Intel Xeon).", "melt and quench of the insulator on the channel with PET-MAD, 10 runs (291 atoms): 751 to 1,972 s each on 16 vCPUs (AMD EPYC, Intel Xeon).", "r²SCAN relaxation of the stack in our DFT code, 10 runs (381 atoms): 341 to 791 s each on 16 vCPUs (AMD EPYC).", "melt, quench and vibrations of the glass with PET-MAD, on its energy's gradient, 6 runs (107 atoms): 3,206 to 3,387 s each on 4 vCPUs (AMD EPYC).", "r²SCAN relaxation of the glass in our DFT code, 6 runs (107 atoms): 161 to 536 s each on 16 vCPUs (AMD EPYC, Intel Xeon).", "levels of the glass in our DFT code, once with HSE06 and twice with dielectric-dependent PBE0, 6 runs (107 atoms): 303 to 820 s each on 16 vCPUs (AMD EPYC, Intel Xeon)."]}